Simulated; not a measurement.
{"formula": "Sc4NbRu5", "space_group": "P4/mmm", "property": "phonon-limited electrical resistivity", "method": {"name": "Harmonic phonons and their coupling to the electrons by linear response in r²SCAN, without spin–orbit coupling, and then the Boltzmann equation, whose result our own script scales to the converged plasma energy", "program": "dft", "known_error": "In our tests it gave 0.35 to 1.6 times the measured resistivities of 37 compounds, and typically 0.85 times."}, "notes": ["The mesh of phonons stands for a supercell 13 Å wide. The electrons' smearing of 0.4 eV, with which the phonons were calculated, can hide a weak charge-density wave. For the sums over the Fermi surface, the phonons and their coupling were interpolated onto a much denser mesh.", "The resistivity that is given without an axis is the inverse of the conductivity's mean over directions, the mean free path is a mean too, and the plasma energy a root mean square.", "In our tests on 20 superconductors, λ in r²SCAN was typically 1.5 times the value inferred from experiment."], "caution": "Some of these results are doubtful; see the notes after them.", "structure": {"cell": {"a": 3.179, "c": 16.025}, "sites": [["Sc", "2g", 0, 0, 0.2028], ["Sc", "2g", 0, 0, 0.4006], ["Nb", "1a", 0, 0, 0], ["Ru", "1d", 0.5, 0.5, 0.5], ["Ru", "2h", 0.5, 0.5, 0.0934], ["Ru", "2h", 0.5, 0.5, 0.2979]], "relaxed_in": "r²SCAN", "starting_structure": "a calculated one from the Alexandria database"}, "values": {"resistivity_300K_microohm_cm": 7.0, "resistivity_by_axis_300K_microohm_cm": {"a": 6.2, "c": 9.3}, "resistivity_rise_300K_percent_per_K": 0.37, "resistivity_77K_microohm_cm": 0.97, "resistivity_of_8nm_wire_along_best_of_three_axes_300K_microohm_cm": 12, "current_weighted_mean_free_path_300K_nm": 16, "drude_lifetime_300K_fs": 21, "electronic_thermal_conductivity_by_wiedemann_franz_300K_W_per_m_K": 110, "plasma_energy_eV": 5.8, "plasma_energy_by_axis_eV": {"a": 6.2, "c": 4.8}, "root_mean_square_fermi_speed_1e6_m_per_s": 0.65, "states_of_both_spins_at_fermi_level_per_eV_per_atom": 0.48, "electron_phonon_coupling_lambda": 0.22, "transport_electron_phonon_coupling": 0.21, "phonon_energy_below_which_half_of_the_transport_coupling_lies_meV": 19, "phonon_energy_below_which_half_of_the_resistivity_at_77K_lies_meV": 17}, "ground_state": {"method": "r²SCAN", "program": "dft", "energy_above_hull_meV_per_atom": 22, "magnetic_order": "none"}, "notes_on_the_results": {"notes": ["In μΩ cm, the resistivity is 1207 times the transport coupling, λ_tr, over the square of the plasma energy in eV, times 0.95 for how fully 300 K excites the phonons, and times 0.95 for the rest: the current favours the states that scatter least, and the bands change within kT of the Fermi level. The rise with temperature and the value at 77 K are by Ziman's formula, which at 77 K lay 10 to 80% above the full Boltzmann equation in our tests.", "The wire is a square one along a, the best of three directions at right angles, whose walls scatter every electron diffusely. Wires in other directions may differ: in our two tests on cubic metals, they gave up to 7% more in NiAl, and about twice as much in ReO₃.", "The mean free path isn't scaled to the converged plasma energy, and its convergence with the mesh for the Fermi surface wasn't checked. With an eighth of the points on the mesh for the Fermi surface, the resistivity comes out within 1%, and the wire's differs by under 1%. The full mesh's density of states is within 3% of the converged one. The phonons' own mesh wasn't refined. At q = (0, 0, 0.5), q = (0.5, 0, 0.5) and q = (0.5, 0.5, 0.5) in the reciprocal axes of the cell that is given, where a distortion would double the primitive cell, the phonons are merely interpolated, so an instability there could be missed."]}, "run_times": {"this_property": ["r²SCAN single point, 2 runs (10 atoms): 5 s (50 k-points) and 28 s (512 k-points) on 4 vCPUs.", "r²SCAN relaxation (10 atoms, 288 k-points, 4 steps): 12 s on 16 vCPUs (Intel Xeon).", "r²SCAN DFPT electron–phonon coupling with its ground state, Boltzmann resistivity and Eliashberg equations (10 atoms, 432 k-points, 16-point q-mesh, 8,192-point fine k- and q-mesh): 25 min on 60 vCPUs (Intel Xeon).", "Together these used 25 vCPU-hours."]}}